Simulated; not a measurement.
{"title": "On Cu(111) with an adatom, one Cu atom takes 2 Cl and then 1 PMe₃", "sort": "ligands on a metal's adatom", "process": "A model of a step in thermal atomic layer etching. Materials and reagents are varied systematically, so this pair needn't be a known or workable etch.", "surface": "Cu(111) with an adatom. The reacting atom is the added Cu. It starts with 3 Cu as neighbours.", "notation": "Each energy is that of its equation's right side less the left, so it's negative where energy is released. What isn't in square brackets is a gas. PMe₃ is trimethylphosphine.", "series": [{"series": "On metals with an adatom, a metal atom takes 2 Cl and then 1 PMe₃", "what_changes": "the surface", "here": "Cu(111) with an adatom"}, {"series": "On a face-centred cubic metal's (111) face with an adatom, a metal atom takes 2 Cl and then 1 PMe₃", "what_changes": "the metal", "here": "Cu"}, {"series": "On Cu(111) with an adatom, one Cu atom takes 2 Cl and then 1 of a neutral base", "what_changes": "the ligand", "here": "PMe₃"}, {"series": "On Cu(111) with an adatom, one Cu atom takes 2 Cl and then one PMe₃ after another", "what_changes": "their number", "here": 1}], "method": {"slab": "The slab was cut from the crystal at r²SCAN+rVV10's lattice, with 3 atomic layers, of which the lowest is held at the bulk's places. One further atom sits where the crystal would go on. For this record DFT relaxed all but the 25 held atoms of the slab's 76 (Cu₇₆), in a periodic cell of 12.59 by 12.59 Å at 60° (1.37 nm²) that is 25 Å high.", "dft": "Plane-wave PAW DFT in our DFT code, with a cutoff of 570 eV (around which the plane waves fade out), a 3×3 mesh of k-points centred on Γ, Gaussian smearing of 0.1 eV and a dipole correction. Each gas is one molecule in a box, at the same cutoff. Structures were converged on r²SCAN+rVV10's own forces, to 0.03 eV/Å unless a doubt says otherwise, by our optimiser, in which a learned potential only chooses the next point. Each energy is then a single point with a search for lower electronic states, magnetic ones included. The values in rev-vdW-DF2 and RPBE are such single points on r²SCAN+rVV10's structures, and not those methods' own minima or saddles. RPBE has no dispersion term, so can put a state that dispersion binds, as it does a large adsorbed molecule, far too high.", "search": "Each changed surface was searched with the potential PET-MAD-S 1.6, learned from r²SCAN without spin, with D3(BJ) added, in 144 relaxations from random starts, short hot dynamics and ligands placed anew. The lowest forms were then annealed and ranked again by a second learned potential, for further starts. Only forms in which every ligand is whole and bonded to the reacting atom, and no other metal atom has moved by over 1.6 Å, were counted. Each ligand also had to be no more than 0.3 Å further from the adatom than from the terrace. Molecules' shapes and spins were searched with the learned potential OrbMol-v2. DFT relaxed the lowest one or few of each, and its own lowest is given. A lower form may exist.", "crystal": "The bulk crystal is Cu in the space group Fm-3m, relaxed in r²SCAN+rVV10, with a 22×22×22 mesh of k-points."}, "known_errors": ["This sort of step hasn't been checked against measurements on surfaces.", "A search with twice the effort and another seed led DFT to a form of one of the changed surfaces over 0.1 eV lower in 11 of 46 repeated cases (by up to 1.33 eV). Those repeats were made without any deeper search. On halides, slabs with 1.5 to 2.1 times the atoms changed 12 cases' energies by 0.076 eV on average (2.1% of their mean size), and by at most 0.22. VASP, on the same structures and where it found the same total moments, changed 26 cases' energies by 0.035 eV on average (1.3% of their mean size), and by at most 0.18. A finer k-mesh changed 24 cases' energies by 0.007 eV on average (0.2% of their mean size), and by at most 0.08.", "Molecules and crystals passed our check of the changes between like cases, against measured or tabulated enthalpies, which include the vibrations that these energies lack. r²SCAN+rVV10's mean errors, with their shares of the enthalpies' mean size, were 0.17 eV (5%) for 19 sublimations of halides, 0.10 eV (9%) for 13 gaseous dimers and adducts, 0.31 eV (33%) for 9 gas reactions that each exchange two to four F for Cl (half of it from InF₃ alone) and 0.33 eV (35%) for 4 reactions that form gaseous acetylacetonates. In the first two groups its values mostly lie above the enthalpies. On r²SCAN+rVV10's structures the four shares were 4, 8, 50 and 52% in HSE06-D3(BJ); 11, 10, 39 and 46% in rev-vdW-DF2; 43, 42, 41 and 53% in RPBE; 4, 5, 35 and 24% in ωB97M-V.", "Energies are electronic ones, extrapolated to no smearing, with no zero-point, thermal or entropy terms and no spin–orbit coupling. They hold for this slab and coverage, and the slab's size wasn't varied for this case.", "These are differences between minima. No barrier was calculated, nor any decomposition of the ligands, and each gas is the one written molecule, though some would condense or form larger ones."], "doubts": ["Some of these results are doubtful; see the notes after them."], "values": [{"quantity": "energy to take up the last ligand", "definition": "[the surface with 2 Cl on its Cu atom] + PMe₃ → [the surface with 2 Cl and 1 PMe₃ on its Cu atom]", "eV": {"r²SCAN+rVV10": -1.76, "rev-vdW-DF2": -1.46, "RPBE": -0.52}, "agreement": "The 2 methods with dispersion agree on the sign, and span 0.30 eV, or 17% of r²SCAN+rVV10's value. RPBE, without dispersion, has the same sign as r²SCAN+rVV10."}, {"quantity": "energy for the atom to leave with its ligands", "definition": "[the surface with 2 Cl and 1 PMe₃ on its Cu atom] → [the surface without its Cu atom] + CuCl₂(PMe₃)", "eV": {"r²SCAN+rVV10": 3.26, "rev-vdW-DF2": 2.76, "RPBE": 1.08}, "agreement": "The 2 methods with dispersion agree on the sign, and span 0.50 eV, or 15% of r²SCAN+rVV10's value. RPBE, without dispersion, has the same sign as r²SCAN+rVV10."}, {"quantity": "energy of the whole removal from this site", "definition": "[the starting surface] + 2 HCl + PMe₃ → [the surface without its Cu atom] + CuCl₂(PMe₃) + H₂", "eV": {"r²SCAN+rVV10": -1.42, "rev-vdW-DF2": -1.15, "RPBE": -1.08}, "agreement": "The 2 methods with dispersion agree on the sign, and span 0.27 eV, or 19% of r²SCAN+rVV10's value. RPBE, without dispersion, has the same sign as r²SCAN+rVV10."}, {"quantity": "energy of the whole removal from the bulk crystal", "definition": "[one Cu atom's share of the bulk crystal] + 2 HCl + PMe₃ → CuCl₂(PMe₃) + H₂", "eV": {"r²SCAN+rVV10": -0.46, "rev-vdW-DF2": -0.32, "RPBE": -0.36}, "agreement": "The 2 methods with dispersion agree on the sign, and span 0.14 eV, or 30% of r²SCAN+rVV10's value. RPBE, without dispersion, has the same sign as r²SCAN+rVV10."}], "notes": ["In the search for the surface with 2 Cl and 1 PMe₃ on its Cu atom, the learned potential met a form 0.11 eV below its own lowest, in which a ligand was no longer bonded to the reacting atom, and which DFT didn't calculate. That form was passed over, so the state may be metastable."], "states": {"about": "All of these are r²SCAN+rVV10's, unless a key names another method. An atom's number is its place in the cell, and a bonded neighbour is any atom within about 1.3 times the sum of the covalent radii. Atoms' moments are Hirshfeld's. Where a molecule has no bound empty level, its LUMO is a state of its box. A d band's centre is taken from 10 eV below the Fermi level to 5 eV above. The dipole is the whole cell's, and is positive where its positive end is on top. Numbers differ from state to state. Positions are those of the reacting atom, its ligands and their bonded neighbours, or of the atoms around a vacancy, with the vacuum along +z.", "each": [{"state": "the starting surface", "formula": "Cu₇₆", "bonded_neighbours_Å": {"Cu76": "Cu64 2.35, Cu68 2.35, Cu63 2.36"}, "bonds_that_tie_it_to_the_surface_Å": {"Cu76": [2.35, 2.35, 2.36]}, "bader_charges_e": {"Cu76": 0.03}, "work_function_eV": 4.63, "d_band_centres_from_the_fermi_level_eV": {"Cu76": -1.97}, "dipole_e_Å": 0.21, "positions_Å": "Cu63 7.53 4.35 10.07; Cu64 10.09 4.35 10.07; Cu68 8.81 6.57 10.07; Cu76 8.82 5.09 11.90"}, {"state": "the surface with 2 Cl on its Cu atom", "formula": "Cu₇₆Cl₂", "other_starts_relaxed_by_dft_lie_higher_by_eV": [0.05, 0.05, 0.05], "bonded_neighbours_Å": {"Cu76": "Cl77 2.14, Cl78 2.14, Cu65 2.48, Cu64 2.48"}, "bonds_that_tie_it_to_the_surface_Å": {"Cu76": [2.48, 2.48]}, "ligands'_bonds_to_metal_atoms_Å": ["Cl: Cl77–Cu69 2.35, Cl77–Cu76 2.14", "Cl: Cl78–Cu60 2.34, Cl78–Cu76 2.14"], "rise_from_its_starting_place_Å": 0.23, "bader_charges_e": {"Cu76": 0.55, "Cl77": -0.54, "Cl78": -0.54, "sum over the ligands": -1.08}, "work_function_eV": 4.95, "d_band_centres_from_the_fermi_level_eV": {"Cu76": -2.64}, "dipole_e_Å": -0.1}, {"state": "the surface with 2 Cl and 1 PMe₃ on its Cu atom", "formula": "Cu₇₆PC₃H₉Cl₂", "other_starts_relaxed_by_dft_lie_higher_by_eV": [0.0], "bonded_neighbours_Å": {"Cu76": "P78 2.19, Cl91 2.28, Cu63 2.43, Cu68 2.48, Cu64 2.49"}, "bonds_that_tie_it_to_the_surface_Å": {"Cu76": [2.43, 2.48, 2.49]}, "ligands'_bonds_to_metal_atoms_Å": ["Cl: Cl77–Cu68 2.60, Cl77–Cu69 2.40, Cl77–Cu73 2.39, Cl77–Cu76 2.80", "PMe₃: P78–Cu76 2.19", "Cl: Cl91–Cu67 2.33, Cl91–Cu76 2.28"], "rise_from_its_starting_place_Å": 0.11, "bader_charges_e": {"Cu76": 0.33, "Cl77": -0.59, "P78": 1.81, "Cl91": -0.58, "sum over the ligands": -0.91}, "work_function_eV": 3.94, "d_band_centres_from_the_fermi_level_eV": {"Cu76": -2.52}, "dipole_e_Å": 0.69, "positions_Å": "Cu63 7.54 4.31 10.01; Cu64 10.07 4.32 10.08; Cu67 6.29 6.54 10.20; Cu68 8.81 6.55 10.05; Cu69 11.37 6.52 10.14; Cu73 10.07 8.78 10.13; Cu76 8.69 5.05 12.02; Cl77 10.23 7.39 12.06; P78 9.80 3.97 13.57; C79 9.35 4.63 15.21; C80 9.46 2.19 13.70; C81 11.62 4.07 13.56; H82 8.28 4.53 15.36; H83 9.61 5.68 15.26; H84 9.88 4.09 16.01; H85 9.95 1.77 14.58; H86 9.83 1.69 12.80; H87 8.39 2.03 13.77; H88 12.03 3.62 14.47; H89 11.93 5.11 13.49; H90 12.00 3.54 12.69; Cl91 6.70 6.09 12.45"}, {"state": "PMe₃", "formula": "PC₃H₉", "bader_charges_e": {"P1": 1.6}}, {"state": "the surface without its Cu atom", "formula": "Cu₇₅", "work_function_eV": 4.79, "dipole_e_Å": 0.0}, {"state": "CuCl₂(PMe₃)", "formula": "CuPC₃H₉Cl₂", "bonded_neighbours_Å": {"Cu1": "Cl3 2.10, Cl2 2.12, P4 2.21"}, "bader_charges_e": {"Cu1": 0.74, "Cl2": -0.6, "Cl3": -0.6, "P4": 1.92}, "moments_muB": {"molecule": 1.0, "Cu1": 0.49, "P4": 0.17, "Cl3": 0.14, "Cl2": 0.13}, "homo_lumo_gap_eV": {"r²SCAN+rVV10": 1.18}, "positions_Å": "Cu1 7.66 8.16 7.29; Cl2 7.91 6.06 7.36; Cl3 7.18 9.99 6.38; P4 8.31 8.65 9.35; C5 10.04 8.17 9.61; C6 7.37 7.74 10.60; C7 8.21 10.40 9.80; H8 10.14 7.11 9.38; H9 10.34 8.36 10.64; H10 10.68 8.73 8.93; H11 7.44 6.68 10.38; H12 7.76 7.95 11.60; H13 6.32 8.04 10.55; H14 8.81 10.98 9.11; H15 7.17 10.73 9.71; H16 8.56 10.55 10.82"}, {"state": "HCl", "formula": "HCl", "bonded_neighbours_Å": {"H1": "Cl2 1.28"}, "bader_charges_e": {"H1": 0.29, "Cl2": -0.29}}, {"state": "H₂", "formula": "H₂", "bonded_neighbours_Å": {"H1": "H2 0.74"}, "bader_charges_e": {"H1": 0.0, "H2": 0.0}}]}, "notes_on_the_results": {"doubts": ["In the surface with 2 Cl and 1 PMe₃ on its Cu atom a ligand lies over 0.3 Å nearer to a terrace atom than to the adatom. No form that DFT relaxed kept to that limit, so it was waived."]}, "run_times": ["r²SCAN+rVV10 relaxation in our DFT code, with the learned potential PET-MAD choosing the steps, 9 runs (75 to 91 atoms): 133 to 718 s each on 16 vCPUs (AMD EPYC, Intel Xeon).", "r²SCAN+rVV10 single point in our DFT code, with a search for lower electronic states, 9 runs (75 to 91 atoms): 707 to 1,555 s each on 16 vCPUs (AMD EPYC, Intel Xeon).", "rev-vdW-DF2 single point in our DFT code, with a search for lower electronic states, 4 runs (75 to 91 atoms): 453 to 575 s each on 16 vCPUs (AMD EPYC, Intel Xeon).", "RPBE single point in our DFT code, with a search for lower electronic states, 4 runs (75 to 91 atoms): 317 to 427 s each on 16 vCPUs (AMD EPYC, Intel Xeon).", "search for low forms with the learned potential PET-MAD and D3(BJ), 4 runs (75 to 91 atoms): 956 to 1,152 s each on 16 vCPUs (AMD EPYC, Intel Xeon).", "anneals by molecular dynamics, and relaxations with a learned potential, and not DFT, 3 runs (75 to 91 atoms): 57 to 102 s each on one shared H100.", "search for a molecule's low forms with the learned potential OrbMol-v2, 4 runs (2 to 16 atoms): 9 to 50 s each on 8 vCPUs (AMD EPYC).", "r²SCAN+rVV10 relaxation of a molecule in our DFT code, with the learned potential OrbMol-v2 choosing the steps, 4 runs (2 to 16 atoms): 10 to 183 s each on 16 vCPUs (AMD EPYC).", "r²SCAN+rVV10 single point of a molecule in our DFT code, with a search for lower electronic states, 3 runs (2 to 13 atoms): 37 to 38 s each on 8 vCPUs (AMD EPYC).", "rev-vdW-DF2 single point of a molecule in our DFT code, with a search for lower electronic states, 3 runs (2 to 13 atoms): 16 to 22 s each on 8 vCPUs (AMD EPYC).", "RPBE single point of a molecule in our DFT code, with a search for lower electronic states, 3 runs (2 to 13 atoms): 8 to 13 s each on 8 vCPUs (AMD EPYC).", "r²SCAN+rVV10 single point of a molecule in our DFT code, with a search for lower electronic states (16 atoms): 71 s on 16 vCPUs (AMD EPYC).", "rev-vdW-DF2 single point of a molecule in our DFT code, with a search for lower electronic states (16 atoms): 70 s on 16 vCPUs (AMD EPYC).", "RPBE single point of a molecule in our DFT code, with a search for lower electronic states (16 atoms): 26 s on 16 vCPUs (AMD EPYC).", "r²SCAN+rVV10 single point of the bulk crystal in our DFT code, with a search for lower electronic states (1 atoms): 5 s on 16 vCPUs (AMD EPYC).", "rev-vdW-DF2 single point of the bulk crystal in our DFT code, with a search for lower electronic states (1 atoms): 6 s on 16 vCPUs (AMD EPYC).", "RPBE single point of the bulk crystal in our DFT code, with a search for lower electronic states (1 atoms): 5 s on 16 vCPUs (AMD EPYC)."]}